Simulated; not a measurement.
{"formula": "Ba2AgUO6", "space_group": "C2/m", "property": "relaxed structure and formation energy", "method": {"name": "r²SCAN", "program": "dft", "known_error": "On compounds of Pa to Cm in our tests, with or without rVV10, it missed over 50 measured formation enthalpies by 0.07 to 0.08 eV per atom and 147 volumes by 2.2% on average. Its competing phases and elements may have used any of our builds. Put on one zero, their energies agreed within 0.13 meV per atom in nine of ten, but about one magnetic run in fifty ended in another state."}, "notes": ["A learned potential took the relaxation's first steps, and DFT finished it. No distortion of lower symmetry was looked for, except any that an order of spins or orbitals brings, so the crystal may be unstable against one.", "The values with spin–orbit coupling rest on a further run, with no atom moved and the spins started along c. All the others leave it out. With Pa to Cm we haven't tested the coupling's effect on the formation energy against measurement, and it can differ much between functionals and between programs.", "The hull is built from a list of measured and predicted phases of these elements, in the same method. Most of those were relaxed by a learned potential and then loosely by DFT, which in a few left the potential's cell as it was.", "In our tests the cohesive energies of 22 transition metals missed by 0.4 eV per atom on average, and a compound carries its elements' errors in proportion.", "In our tests the cohesive energies of Th to Cm missed by up to 1 eV per atom.", "A label such as O1 counts that element's sites, in the structure's order.", "Our list of phases has no other structure of this formula, so none was compared.", "Uranium has no stable isotope, so this crystal is radioactive.", "Its gap is called direct or indirect in the zone of the magnetic cell, which is twice as large as the crystal's primitive cell and folds its bands.", "r²SCAN can choose the wrong magnetic order, or give one to a crystal that really has none."], "caution": "Some of these results are doubtful; see the notes after them.", "structure": {"cell": {"a": 10.867, "b": 5.898, "c": 6.018, "beta": 122.76}, "sites": [["Ag", "2a", 0, 0, 0], ["Ba", "4i", 0.2538, 0, 0.7692], ["U", "2d", 0, 0.5, 0.5], ["O", "4i", 0.2859, 0, 0.3609], ["O", "8j", 0.0425, 0.2536, 0.7879]], "relaxed_in": "r²SCAN", "before_relaxation": {"source": "a calculated one from the Alexandria database", "space_group": "C2/m", "cell": {"a": 11.13, "b": 5.941, "c": 6.07, "beta": 122.45}, "sites": [["Ag", "2a", 0, 0, 0], ["Ba", "4i", 0.2536, 0, 0.7714], ["U", "2d", 0, 0.5, 0.5], ["O", "4i", 0.2909, 0, 0.3719], ["O", "8j", 0.0473, 0.2554, 0.7903]]}}, "values": {"formation_energy_eV_per_atom": -2.711, "energy_above_hull_meV_per_atom": 29, "cohesive_energy_eV_per_atom": 5.66, "band_gap_eV": 0.58, "gap_is_direct": false, "least_direct_gap_eV": 0.71, "density_g_per_cm3": 7.34, "volume_Å3_per_atom": 16.22, "magnetic_order": "antiferromagnetic", "kind_of_order_is_decided_in_this_method": true, "net_moment_μB_per_formula_unit": 0.0, "formation_energy_with_spin_orbit_eV_per_atom": -2.74, "band_gap_with_spin_orbit_eV": 0.52, "dimensions_of_bonding": 3, "is_polar": false, "nearest_neighbours_Å": {"U–O": 2.0, "Ag–O": 2.17, "Ba–O": 2.66}, "neighbours": {"Ag": "6 O (4 at 2.17 and 2 at 2.66 Å) [AgO₆ octahedron, uneven bonds]", "Ba": "12 O (7 at 2.66 to 3.02 and 5 at 3.38 to 3.49 Å) [distorted BaO₁₂ cuboctahedron]", "U": "6 O (2 at 2.00 and 4 at 2.11 Å) [UO₆ octahedron, angles 87 to 93°]", "O1": "1 U at 2.00 Å, 1 Ag at 2.66 Å and 3 Ba (1 at 2.66 and 2 at 3.02 Å)", "O2": "1 U at 2.11 Å, 1 Ag at 2.17 Å and 4 Ba (2 at 2.78 to 2.79 and 2 at 3.40 to 3.49 Å)"}, "shortest_distances_of_other_pairs_Å": {"Ag–Ba": 3.7, "Ba–U": 3.71}, "lowest_mixture_of_other_formulas": [{"formula": "Ba2UO5", "space_group": "C2/c", "share_of_atoms": 0.571, "formation_energy_eV_per_atom": -3.374, "structure_is_from": "Alexandria"}, {"formula": "BaAg2O4", "space_group": "I4_1/a", "share_of_atoms": 0.2, "formation_energy_eV_per_atom": -1.074, "structure_is_by_analogy": true}, {"formula": "BaUO4", "space_group": "Pbcm", "share_of_atoms": 0.171, "formation_energy_eV_per_atom": -3.444, "structure_is_from": "the Materials Project"}, {"formula": "Ag3O", "space_group": "P-31m", "share_of_atoms": 0.057, "formation_energy_eV_per_atom": -0.128, "structure_is_from": "the Materials Project"}], "energy_above_that_mixture_meV_per_atom": 29}, "notes_on_the_results": {"notes": ["Through its 6 O, Ag shares faces with 8 Ba, and corners with 6 U. Through its 12 O, Ba shares faces with 4 Ag, 6 Ba and 4 U, and corners with 12 Ba. Through its 6 O, U shares faces with 8 Ba, and corners with 6 Ag.", "The formation energy is relative to fcc Ag, bcc Ba, α-U and O₂ molecules.", "Spin–orbit coupling changes the gap by at most a third, and on average narrows the direct gaps by under a third of the least one, so the bands are taken not to be inverted by it.", "Without a U, the gap in r²SCAN of a compound with moments on an open d shell can be several times too narrow."]}, "run_times": {"relaxation_and_ground_state": ["The learned potential PET-OMat, first guess at the structure, which DFT may not use (10 atoms): 7 s on 4 vCPUs (Intel Xeon).", "r²SCAN single point, 2 runs (10 atoms): 18 s (180 k-points, light settings) and 24 s (60 k-points, spin-polarised) on 4 vCPUs (Intel Xeon).", "r²SCAN single point, 14 runs (spin-polarised): from 6 s (10 atoms, 196 k-points, light settings) to 1.8 min (20 atoms, 288 k-points) on 16 vCPUs, summing to 5.6 min.", "r²SCAN relaxation, 2 runs (spin-polarised): 42 s (20 atoms, 75 k-points, 6 steps) and 2.8 min (10 atoms, 245 k-points, 9 steps) on 16 vCPUs.", "r²SCAN single point with band energies, 3 runs (20 atoms, spin-polarised): from 14 s (40 k-points, bands at 14 k-points) to 2.2 min (288 k-points, bands at 261 k-points) on 16 vCPUs (Intel Xeon), summing to 4.4 min.", "r²SCAN+SOC single point with band energies, 2 runs (20 atoms, 40 k-points): 1.8 min (bands at 14 k-points) and 2.3 min (with a search for the band edges over many further k-points) on 16 vCPUs (Intel Xeon).", "Together these used 4.7 vCPU-hours."]}}